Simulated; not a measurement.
{"step": "CHC* → C2* + H*", "face": "Ru(10-11)", "about": "Part of a network of reactions for the thermal atomic layer deposition of Ru on itself. The slab was cut from the crystal at rev-vdW-DF2's lattice (a = 2.711, c = 4.276 Å), and is 6.5 Å thick, with its lowest 50% of atoms held. In rev-vdW-DF2 its surface energy is 10% above that of the lowest face that was tried, (0001). In rev-vdW-DF2's tests of this slab with Cl, CO and an adatom, a finer k-mesh than the energies' moved an energy of adsorption by up to 0.02 eV (1.0%), a wider cell (where the site was the same) by 0.008 eV (0.4%), and more held layers by 0.09 eV (4.8%), where the percentages are of those energies' mean size.", "method": "Plane-wave PAW DFT in our DFT code. rev-vdW-DF2 made the structures and vibrations, from starts that learned potentials proposed, and r²SCAN+rVV10, optB88-vdW and RPBE are single points on those structures. optB88-vdW is close kin to rev-vdW-DF2, so their agreement shows little, and RPBE has no dispersion, so it binds large fragments too weakly. A star marks what is adsorbed. Each fragment is alone in its cell on a clean face, where a film that grows is crowded and rough. Energies are electronic, with no zero-point energy unless they say so. The slab is Ru56, with its lowest 28 atoms held, in a cell of 0.93 nm² by 22.5 Å, with a dipole correction. Its k-mesh is 2×2 shifted for structures and 3×3 for energies, which are extrapolated from a Gaussian smearing of 0.2 eV. Each energy had a search for lower electronic states. rev-vdW-DF2's also tested for a magnet, and the other methods have spin only where it found one. Wavenumbers are with the slab held still, so by the reduced mass the stretch of a bond to one of its atoms is too low, by up to about half where that atom is much the lighter. Reactants and products are each at their lowest found, and apart, from runs that aren't among those timed here. Atoms count as bonded within 1.22 times the sum of their covalent radii plus 0.1 Å, and hollows of different stacking aren't told apart.", "search": "The learned potential PET-MAD began 18 scans and 40 guesses with the bonds half made, and refined the lowest, which it also tried at 24 other places. Another learned potential climbed from 32 copies of the lowest tops. DFT tried 3 of the lowest paths, and a lower one may exist. Moves between sites and conformers are taken to be faster than the step. One calculator jumped between all these structures, which is the likely cause of any warning on its trajectory's energy.", "known_errors": ["Against 15 barriers of small molecules on Ru, Rh, Ir and NiAl, derived from measurements (three are those of functionals that match molecular beams, one of them RPBE), the mean absolute error was 0.41 eV (46% of the mean size) in rev-vdW-DF2, 0.50 (55%) in r²SCAN+rVV10, 0.35 (39%) in optB88-vdW and 0.16 (18%) in RPBE. On average rev-vdW-DF2 put the 7 from the gas 0.56 eV (77%) too low, the 5 splittings on the surface 0.29 eV (31%) too low and the 3 recombinations 0.28 eV (22%) too high. In rev-vdW-DF2, 29 differences between them of over 0.2 eV (0.87 on average) were 58% off, and 86% had the right sign. So rev-vdW-DF2 missed our pass mark (0.2 eV and 25%, with differences under 50% off and 85% right in sign). RPBE met it. Trends between faces are barely tested. No measured case had a halogen, a precursor or a large ligand, or was on Mo or a silicide.", "A random 162 steps were searched again on PET-MAD alone, about three times as hard and from another seed. In rev-vdW-DF2 its top was over 0.1 eV lower (about 14% of a typical barrier) in 24, and that much higher in 11. Only 10 of the lower ones were converged saddles that lead to the products, and those were at most 0.5 eV lower.", "As a test of the program alone, VASP made r²SCAN+rVV10 single points on the same structures for 1099 steps of smaller fragments without spin. Its barriers differed from our DFT code's by a mean 0.004 eV (0.6% of their mean size), and by at most 0.03."], "outcome": "The top is a saddle that was converged on DFT's forces, with a negative curvature along its mode. DFT relaxations from its two sides gave the structures before and after it. Those could stop at 0.05 eV/Å, so either may be a shelf and no true minimum.", "top_above_the_reactants_eV": {"rev-vdW-DF2": 1.44, "r²SCAN+rVV10": 1.44, "optB88-vdW": 1.51, "RPBE": 1.49, "range": "0.07 eV, 5% of their mean size (0.07 eV without RPBE)"}, "reaction_energy_eV": {"rev-vdW-DF2": 0.4, "r²SCAN+rVV10": 0.31, "optB88-vdW": 0.47, "RPBE": 0.49, "range": "0.18 eV, 43% of their mean size (0.16 eV without RPBE)", "signs": "agree"}, "rates": {"about": "By transition-state theory, at kT/h over the highest in free energy of the top and the two sides, with no tunnelling, diffusion or count of equivalent paths. Where two fragments meet, a constant is per site, and is to be multiplied by both coverages. The adsorbate's atoms vibrate harmonically on a rigid slab, with imaginary modes and those under 50 cm⁻¹ raised to that, which understates the entropy of what is loosely bound.", "°C": [200, 300, 400], "forward": {"rev-vdW-DF2_zero_point_change_to_the_top_eV": -0.18, "rev-vdW-DF2_prefactor_over_the_top_at_300_°C_per_s": "1.1e+13", "log10_rate_constant_per_s": {"rev-vdW-DF2": [-0.4, 2.0, 3.7], "r²SCAN+rVV10": [-0.4, 2.0, 3.7], "optB88-vdW": [-1.2, 1.3, 3.1], "RPBE": [-1.0, 1.5, 3.3], "range": [0.8, 0.7, 0.6], "range_without_RPBE": [0.8, 0.7, 0.6]}}, "backward": {"rev-vdW-DF2_zero_point_change_to_the_top_eV": -0.06, "rev-vdW-DF2_prefactor_over_the_top_at_300_°C_per_s": "1.5e+13", "log10_rate_constant_per_s": {"rev-vdW-DF2": [2.8, 4.6, 6.0], "r²SCAN+rVV10": [1.7, 3.8, 5.2], "optB88-vdW": [2.6, 4.5, 5.9], "RPBE": [3.0, 4.9, 6.2], "range": [1.3, 1.1, 1.0], "range_without_RPBE": [1.1, 0.8, 0.8]}}}, "in_rev-vdW-DF2": {"apart": {"CHC*": "C to 4 Ru; C to 2 Ru", "C2*": "C to 4 Ru; C to 3 Ru", "H*": "H to 3 Ru"}, "along_the_path": {"before": {"eV_against_the_top_on_the_structures_mesh": -1.5, "parting_C2–H3_Å": 1.09, "bonded": "C to 4 Ru; C to 2 Ru"}, "top": {"eV_against_the_top_on_the_structures_mesh": 0.0, "parting_C2–H3_Å": 1.46, "bonded": "C to 4 Ru; C to 3 Ru; H to 2 Ru"}, "after": {"eV_against_the_top_on_the_structures_mesh": -0.96, "parting_C2–H3_Å": 3.55, "bonded": "C to 4 Ru; C to 3 Ru; H to 2 Ru"}}, "at_the_top": {"bonds_to_the_slab_Å": {"C1–Ru(s)": [2.18, 2.19, 2.2, 2.21], "C2–Ru(s)": [2.05, 2.14, 2.22], "H3–Ru(s)": [1.87, 2.0]}, "own_bonds_Å": {"C1–C2": 1.4}, "bader_charge_e": -0.96, "bader_charges_e": {"C1": -0.5, "C2": -0.46, "H3": -0.0}, "work_function_eV": {"clean": 5.2, "with_it": 5.25}, "d_band_centre_of_the_bonded_atoms_when_clean_eV": -1.38, "largest_move_of_a_slab_atom_Å": 0.15, "wavenumbers_cm-1": "1037i 238 328 360 383 420 637 1115 1214", "structure_Å": "C1 0.00 0.00 0.89; C2 1.37 0.05 1.17; H3 2.18 -1.17 1.22; Ru(s) 1.11 -1.50 -0.28; Ru(s) 1.12 1.49 -0.27; Ru(s) -1.52 1.35 0.06; Ru(s) -1.52 -1.34 0.08; Ru(s) 3.32 0.02 0.09"}}, "run_times": ["a search for a fragment's poses with the learned potential PET-MAD (59 atoms): 87 s on 16 vCPUs (AMD EPYC).", "a search for a step's saddles with the learned potential PET-MAD (59 atoms): 867 s on 16 vCPUs (Intel Xeon).", "rev-vdW-DF2 search for a saddle and its ends in our DFT code, with the learned potential PET-MAD choosing the steps (59 atoms): 672 s on 16 vCPUs (AMD EPYC).", "rev-vdW-DF2 relaxation of a slab in our DFT code (56 atoms): 27 s on 16 vCPUs (AMD EPYC).", "rev-vdW-DF2 single point on a slab in our DFT code, with a search for lower electronic states, 3 runs (56 to 59 atoms): 19 to 598 s each on 16 vCPUs (AMD EPYC).", "r²SCAN+rVV10 single point on a slab in our DFT code, with a search for lower electronic states, 2 runs (56 to 59 atoms): 105 to 134 s each on 16 vCPUs (AMD EPYC).", "optB88-vdW single point on a slab in our DFT code, with a search for lower electronic states, 2 runs (56 to 59 atoms): 34 to 45 s each on 16 vCPUs (AMD EPYC).", "RPBE single point on a slab in our DFT code, with a search for lower electronic states, 2 runs (56 to 59 atoms): 65 to 101 s each on 16 vCPUs (Intel Xeon).", "searches for saddles and their ends with a learned potential, and not DFT (59 atoms): 16 s on one shared H100.", "rev-vdW-DF2 force constants of an adsorbate by finite differences in our DFT code (59 atoms): 163 s on 16 vCPUs (AMD EPYC)."]}